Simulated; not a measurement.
{"molecule": "Mo(EtCp)2H2", "what": "The cross section and rate for the ionisation of bis(ethylcyclopentadienyl)dihydridomolybdenum by electrons, with its polarisability, in the gas", "formula": "C14H20Mo", "ligands": {"EtCp": "ethylcyclopentadienyl"}, "about": "Each species is calculated as one molecule in vacuum, in its lowest form found. Molecules are chosen to fill series, and some have never been made.", "series": ["The ions of MoH2X2, in the gas", "The ions of Mo(EtCp)ₙH2, in the gas", "The ions of Mo(EtCp)2Hₙ, in the gas"], "method": {"structure": "The lowest form found of the neutral, a singlet, from starts that the learned potential OrbMol-v2 proposed. It was relaxed in ωB97X-D3(BJ), in PySCF.", "cross_section": "The binary-encounter-Bethe (BEB) model of Kim and Rudd (Phys. Rev. A 50, 3954), a formula with no fitted constant, on the binding and kinetic energies of Hartree–Fock orbitals from PySCF 2.15.1. Those are in def2-TZVP. The level with the largest share (98%) of the orbital that ωB97X-D3(BJ)'s ion lacks is moved to ωB97M-V's vertical ionisation energy, as is any that lies above that, and the others keep Hartree–Fock's energies, which are often too deep. The rates depend strongly on those levels, so they're rougher than the peak. It's the total over all the ions that a collision gives, but leaves out excitation followed by autoionisation. Orbitals of like energies are listed together. Atoms beyond Ne have that basis uncontracted, and SBKJC core potentials, after Huo and Kim (Chem. Phys. Lett. 319, 576). Ionisation from those cores is left out.", "on_G₀W₀'s_levels": "The same sum, on ωB97X-D3(BJ)'s orbitals in that basis, with their binding energies from PySCF's G₀W₀ (density-fitted, by analytic continuation), and with no level moved. Each estimates a band of the photoelectron spectrum, without spin–orbit coupling, though beyond about 20 eV a real band often breaks up into satellites. Levels that DFT puts deeper than 40 eV only keep DFT's energies, and are marked so. A level's make-up is Löwdin's, in the free atoms' orbitals.", "dipole_and_polarisability": "ωB97M-V without its VV10 term, in PySCF, with all electrons in x2c-TZVPPall and diffuse functions. The polarisability is the electronic part alone, from the dipole in small static fields."}, "checks_against_measurements": ["On 1 measured peak cross section of a transition metal's compound, BEB on Hartree–Fock's levels is off by 0.30 Å² (2.0%), but that is too few to judge. BEB on G₀W₀'s levels is off by 9.7%.", "The rates, and the cross sections away from the peak, aren't checked.", "On 23 measured first photoelectron bands of transition metals' compounds (mostly closed shells), G₀W₀ is off by a mean of 0.25 eV (2.6%) and at most 0.7 eV, which passes the limit of 5% that was set beforehand. Their deeper levels aren't checked.", "On 16 measured polarisabilities (of hydrides, halides, three metallocenes and OsO4), ωB97M-V is off by a mean of 0.31 Å³ (3.6%), which passes the limit of 6% that was set beforehand, as do its trends. It had no case like this one, so this counts as unchecked."], "vertical_ionisation_energy_eV": {"ωB97M-V": 6.13, "PBE0-D3(BJ)": 6.07, "r²SCAN-D4": 6.08, "B2GP-PLYP-D3(BJ)": 6.19}, "Hartree–Fock_orbitals_[binding_eV,kinetic_eV,electrons]": [[7.6, 45.5, 2, "moved to the ionisation energy"], [8.9, 31.4, 2], [9.5, 34.0, 4], [10.0, 33.5, 2], [10.2, 28.0, 2], [10.6, 25.8, 2], [12.9, 31.3, 4], [13.2, 34.3, 6], [13.5, 32.2, 2], [13.8, 30.1, 2], [14.5, 35.3, 4], [15.1, 31.8, 8], [15.3, 33.2, 2], [15.8, 30.1, 4], [16.5, 24.5, 2], [16.9, 23.0, 2], [18.6, 31.1, 4], [19.7, 31.9, 4], [20.4, 35.3, 4], [22.9, 35.8, 4], [26.0, 40.6, 6], [26.4, 40.9, 2], [28.5, 36.6, 4], [32.0, 38.9, 4], [49.8, 49.3, 6], [81.0, 32.8, 2], [305.7, 435.9, 28]], "BEB_cross_section_Å²": {"8 eV": 0.617, "10 eV": 1.56, "12 eV": 3.68, "15 eV": 7.49, "20 eV": 15.6, "30 eV": 27.4, "50 eV": 37.0, "70 eV": 38.9, "100 eV": 37.7, "200 eV": 29.7, "500 eV": 17.3, "1000 eV": 10.5}, "its_peak": {"eV": 72, "Å²": 38.9}, "BEB_rate_coefficient_for_Maxwellian_electrons_m³_per_s": {"kT = 2 eV": {"value": 2.3e-15, "with_the_methods'_highest_and_lowest_ionisation_energies": [2.3e-15, 2.4e-15]}, "kT = 3 eV": {"value": 1.3e-14, "with_the_methods'_highest_and_lowest_ionisation_energies": [1.2e-14, 1.3e-14]}, "kT = 5 eV": {"value": 6.4e-14, "with_the_methods'_highest_and_lowest_ionisation_energies": [6.3e-14, 6.4e-14]}, "kT = 10 eV": {"value": 2.9e-13, "with_the_methods'_highest_and_lowest_ionisation_energies": [2.9e-13, 2.9e-13]}}, "on_G₀W₀'s_levels": {"G₀W₀_levels_[binding_eV,kinetic_eV,electrons,make-up]": [[6.1, 44.0, 2, "78% Mo 4d"], [8.6, 32.9, 2, "88% C 2p"], [9.0, 34.6, 2, "72% C 2p, 20% Mo 4d"], [9.2, 37.0, 2, "68% C 2p, 23% Mo 4d"], [9.3, 29.9, 2, "41% H 1s, 38% Mo 4d"], [9.5, 36.0, 2, "71% C 2p, 25% Mo 4d"], [9.6, 27.2, 2, "55% H 1s, 25% Mo 4d"], [12.1, 34.0, 8, "70% C 2p, 27% H 1s"], [12.2, 34.8, 2, "68% C 2p, 28% H 1s"], [12.6, 31.8, 4, "74% C 2p, 21% H 1s"], [13.1, 35.6, 4, "77% C 2p"], [13.7, 27.5, 2, "78% C 2p"], [13.7, 34.1, 8, "72% C 2p, 24% H 1s"], [14.4, 30.6, 4, "70% C 2p, 24% H 1s"], [15.3, 24.3, 4, "70% C 2p, 24% H 1s"], [16.6, 32.6, 4, "60% C 2p, 21% H 1s"], [17.6, 31.5, 4, "52% C 2p, 26% H 1s"], [18.0, 36.0, 4, "51% C 2p, 24% C 2s"], [20.2, 36.7, 4, "37% C 2s, 31% C 2p"], [22.3, 41.5, 8, "52% C 2s, 29% C 2p"], [24.5, 37.3, 4, "60% C 2s, 20% C 2p"], [26.8, 39.5, 4, "63% C 2s, 23% C 2p"], [43.9, 49.6, 4, "96% Mo 4p", "DFT's"], [44.9, 48.8, 2, "94% Mo 4p", "DFT's"], [71.3, 33.0, 2, "93% Mo 4s", "DFT's"], [279.7, 435.5, 28, "99% C 1s", "DFT's"]], "BEB_cross_section_Å²": {"8 eV": 0.662, "10 eV": 2.08, "12 eV": 4.55, "15 eV": 9.92, "20 eV": 19.6, "30 eV": 33.1, "50 eV": 43.1, "70 eV": 44.8, "100 eV": 42.9, "200 eV": 33.4, "500 eV": 19.3, "1000 eV": 11.7}, "its_peak": {"eV": 68, "Å²": 44.8}, "BEB_rate_coefficient_for_Maxwellian_electrons_m³_per_s": {"kT = 2 eV": 2.9e-15, "kT = 3 eV": 1.6e-14, "kT = 5 eV": 8e-14, "kT = 10 eV": 3.5e-13}, "agreement": "Its first level, at 6.08 eV, is 1% below ωB97M-V's vertical ionisation energy. Its peak is 15% above that on Hartree–Fock's levels, and its rate at kT = 3 eV is 26% above theirs."}, "in_ωB97M-V": {"dipole_moment_D": 1.05, "mean_polarisability_Å³": 27.9}, "atoms_in_ωB97X-D3(BJ)_Å": "Mo 0.000 0.000 0.000; C 1.934 1.157 -0.524; C 0.835 1.988 -0.878; C 0.582 3.398 -0.413; C 1.135 3.722 0.973; C 0.060 1.289 -1.855; C 0.708 0.034 -2.106; C 1.869 -0.056 -1.270; H 2.702 1.405 0.206; H -0.503 3.583 -0.440; H 1.034 4.078 -1.158; H 0.887 4.756 1.259; H 0.712 3.038 1.724; H 2.232 3.625 1.004; H -0.822 1.681 -2.356; H 0.392 -0.708 -2.837; H 2.598 -0.863 -1.244; C -0.699 -1.470 1.645; C -1.815 -0.655 1.303; C -2.644 0.181 2.243; C -1.893 0.702 3.465; C -2.089 -0.856 -0.084; C -1.144 -1.814 -0.581; C -0.270 -2.189 0.492; H -0.242 -1.531 2.630; H -3.071 1.021 1.674; H -3.498 -0.439 2.572; H -2.550 1.328 4.089; H -1.526 -0.122 4.097; H -1.025 1.304 3.155; H -2.913 -0.404 -0.635; H -1.118 -2.215 -1.592; H 0.533 -2.922 0.458; H -0.629 1.308 0.822; H 0.977 0.135 1.351", "run_times": ["ωB97X-D3(BJ) relaxations of a neutral species, with its vibrations, and its single points in four functionals and with spin–orbit coupling, and its ions at that structure, its Hartree–Fock orbitals and its dipole in small fields, in PySCF (35 atoms): 3,266 s on 16 vCPUs (AMD EPYC).", "ωB97X-D3(BJ) single points of a neutral and its cation, with the neutral's Hartree–Fock orbitals and G0W0 levels, in PySCF (35 atoms): 888 s on 32 vCPUs (AMD EPYC)."]}